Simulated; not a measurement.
{"formula": "CaTiO3", "space_group": "P4mm", "property": "spin–orbit splittings at the band edges", "method": {"name": "r²SCAN with spin–orbit coupling", "program": "dft", "known_error": "In our tests on 11 semiconductors with no atom heavier than tellurium, r²SCAN's split-off energies were typically 5% under the measured ones (in Carrier and Wei, arXiv:cond-mat/0403409), while its gaps are usually too narrow, and its spin splittings have had only one test against measurement (Sakano et al., arXiv:1205.3005)."}, "notes": ["The bands, and so the gap, were made self-consistent with spin–orbit coupling, with no atom moved.", "The remaining notes are on the crystal's structure and ground state.", "The gap in r²SCAN is typically 20 to 30% too narrow, by our tests."], "values": {"r²SCAN_gap_without_the_coupling_eV": 2.62, "r²SCAN_gap_with_the_coupling_eV": 2.62, "valence_top_at": "A", "conduction_bottom_at": "Γ", "valence_spin_splitting_meV": 0, "valence_spin_splitting_coefficient_α_eV_Å": "under 0.05", "conduction_spin_splitting_meV": 0, "conduction_spin_splitting_coefficient_α_eV_Å": "under 0.05"}, "measured": ["Measured on CaTiO3 (perovskite): band gap 3.5 eV (approximate value).", "Measured on CaTiO3 (Pnma): band gap 3.5 eV (approximate value).", "Measured on CaTiO3 (orthorhombic perovskite, Pnma): band gap 3.46 eV."], "structure": {"cell": {"a": 3.818, "c": 4.024}, "sites": [["Ca", "1a", 0, 0, 0], ["Ti", "1b", 0.5, 0.5, 0.4465], ["O", "1b", 0.5, 0.5, 0.8925], ["O", "2c", 0.5, 0, 0.3749]], "relaxed_in": "r²SCAN", "starting_structure": "a calculated one from the Open Quantum Materials Database"}, "ground_state": {"method": "r²SCAN", "program": "dft", "energy_above_hull_meV_per_atom": 55, "magnetic_order": "none"}, "notes_on_the_results": {"notes": ["Without the coupling, the valence edge at A has three levels within 141 meV. With it, the second pair of levels there lies 136 meV lower than the first, and the third 147 meV lower. The closest fit to one threefold level has a split-off energy of 17 meV. That doesn't count as a value, since unrelated levels can fit so small an energy by chance.", "Without the coupling, the conduction edge isn't a threefold level that lies clear of the other bands, so it gets no split-off energy.", "Spins at the valence edge: the band's two branches lie within 1 meV of each other. Near A they have no splitting that is linear in k, or one with a coefficient under 0.05 eV Å. The fit gives about 0.011, which is too small to be resolved here.", "Spins at the conduction edge: the band's two branches lie within 1 meV of each other. Near Γ they have no splitting that is linear in k, or one with a coefficient under 0.05 eV Å.", "The remaining notes are on the crystal's structure and ground state.", "The crystal lies 55 meV per atom above another structure of this formula, a measured one (COD 1567488) in space group Pnma."]}, "run_times": {"this_property": ["r²SCAN+SOC single point with band energies (5 atoms, 150 k-points, with a search for the band edges over many further k-points): 16 s on 4 vCPUs (AMD EPYC)."]}}